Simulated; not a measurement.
{"material": "amorphous Ti₃₀Si₂₆Ta₂₅Nb₁₉ oxide", "family": "optical oxide films and glasses", "design": {"base": "Ti", "second": "Ta", "second_percent": 25, "third": "Si", "third_percent": 26, "fourth": "Nb", "fourth_percent": 19}, "nominal_atomic_percent": {"Nb": 5.9, "O": 68.94, "Si": 8.07, "Ta": 7.76, "Ti": 9.32}, "method": "One cell of this glass, which learned potentials quenched from the melt and DFT then relaxed. One cell's values scatter about the glass's. Springs kept the hot anions from pairing. So fast a quench leaves more disorder than a real glass has, and the composition may really crystallise or unmix. VASP then calculated the cells in r²SCAN+rVV10 at one k-point, without spin. A cell counts as relaxed if no force is over 0.15 eV/Å. A learned potential proposes how the ions follow a strain or a field, and directions in which it slides are pinned. That can leave one cell's modulus a fifth too high. The moduli are Voigt's averages, an upper bound. Neighbours are counted within 1.32 times the cation's usual distance to its three nearest anions, and their means are over the cations. The mean bond length averages each kind of bond's median. The formation energy is from the elements' crystals and molecules, whose runs had their own cutoff and k-meshes, with no correction. The electrons' responses are plain r²SCAN's. The spectrum is of independent electrons on a finer mesh, with the empty bands raised by HSE06's shift. Tauc's line is fitted where α is 30,000 to 200,000 per cm, and no gap is given where it ends well below the cells' lowest transitions. The index is at 633 nm, from ε∞ in a finite field, with that spectrum's dispersion.", "check_against_measurements": {"summary": "Against measurements on dense films and bulk glasses of oxides and oxynitrides, this method's mean error, and its root-mean-square error in a change, were: density 1% low and 5% (45 cases); Young's modulus 18% low and 21% (29 cases); index 1% high and 3% (34 cases); dielectric constant κ 3% low and 37% (76 cases); Tauc gap 13% low and 23% (31 cases, and 1 with no value). Over amorphous materials of all sorts, they were 1% high and 2% for 50 bond lengths, and 1% high and 13% for 53 coordination numbers. No formation energy or thermal conductivity was compared.", "properties": {"density": {"bar": "met", "least_change_taken_as_resolved": "12%"}, "Young's modulus": {"bar": "missed, with an error in a change of 21% (23% among films), against a bar of 11% and 64% for predicting no change", "least_change_taken_as_resolved": "26%"}, "refractive index": {"bar": "missed, with an error in a change of 4.1% among films, against a bar of 3.5% and 19% for predicting no change", "least_change_taken_as_resolved": "7%"}, "dielectric constant κ": {"bar": "missed, with an error in a change of 37% (45% among films), against a bar of 15% and 90% for predicting no change", "least_change_taken_as_resolved": "57%"}, "Tauc gap": {"bar": "missed, with an error in a change of 23%, against a bar of 9% and 39% for predicting no change", "least_change_taken_as_resolved": "26%"}, "mean bond length": {"bar": "missed, with an error in a change of 2.7% among films, against a bar of 2% and 22% for predicting no change", "least_change_taken_as_resolved": "4%"}, "mean coordination number": {"bar": "missed, with an error in a change of 13% (15% among films), against a bar of 10% and 69% for predicting no change", "least_change_taken_as_resolved": "17%"}}}, "atoms_in_the_cell": {"Nb": 6, "O": 69, "Si": 8, "Ta": 8, "Ti": 9}, "density_g_per_cm3": 4.611, "youngs_modulus_gpa": 66.874, "mean_coordination": 5.0, "mean_bond_length_angstrom": 1.85, "formation_energy_ev_per_atom": -3.031, "static_dielectric_constant": 19.682, "refractive_index": 2.026, "tauc_gap_ev": 4.245, "bulk_modulus_gpa": 39.86, "shear_modulus_gpa": 27.399, "electronic_dielectric_constant": 3.927, "hse06_gap_between_levels_at_gamma_ev": 4.382, "failures": [], "structure_from_the_learned_potential": {"cubic_cell_side_angstrom": 11.213, "positions_angstrom": {"Nb": [[7.738, 5.336, 4.927], [7.456, 10.964, 9.97], [0.071, 3.589, 2.824], [10.936, 0.756, 5.417], [8.7, 0.505, 2.438], [2.607, 10.181, 4.048]], "O": [[10.658, 5.008, 1.783], [4.65, 2.647, 4.148], [2.85, 8.294, 3.961], [5.808, 6.842, 8.334], [10.39, 10.968, 1.834], [0.454, 9.462, 9.304], [6.955, 1.161, 3.101], [7.575, 4.642, 1.217], [0.963, 0.159, 11.144], [5.461, 11.094, 10.891], [4.65, 8.696, 1.434], [9.923, 3.828, 8.14], [4.618, 7.812, 6.056], [7.196, 7.253, 4.936], [5.979, 5.127, 6.124], [3.846, 1.874, 10.219], [2.153, 0.225, 8.814], [8.139, 3.67, 5.789], [1.002, 0.002, 3.881], [8.414, 3.341, 10.211], [10.583, 3.031, 4.431], [6.651, 0.813, 8.605], [4.016, 0.81, 1.382], [9.456, 8.315, 3.604], [1.555, 6.986, 10.374], [6.2, 1.156, 5.948], [5.392, 6.183, 1.455], [8.082, 0.687, 0.239], [1.526, 4.601, 3.472], [10.084, 1.836, 6.621], [8.199, 5.661, 8.668], [2.801, 8.097, 8.251], [4.066, 7.152, 10.574], [9.096, 2.356, 1.889], [7.122, 9.149, 9.997], [4.223, 1.236, 7.646], [9.055, 10.671, 8.882], [9.028, 5.496, 3.591], [7.187, 6.693, 10.845], [3.717, 4.11, 6.35], [10.395, 7.521, 0.754], [2.856, 6.724, 1.733], [7.723, 8.423, 7.402], [0.857, 2.12, 1.981], [4.226, 11.023, 4.076], [3.86, 5.648, 4.091], [7.822, 10.015, 2.225], [2.859, 9.717, 10.62], [5.55, 10.147, 7.13], [3.225, 5.614, 8.63], [7.806, 7.156, 2.078], [1.748, 6.836, 5.752], [9.491, 0.449, 4.2], [2.347, 10.205, 2.025], [10.5, 8.232, 6.74], [2.212, 2.757, 8.398], [9.516, 7.987, 9.275], [5.611, 3.931, 8.789], [10.125, 5.312, 10.357], [10.922, 10.642, 6.662], [6.791, 9.702, 4.686], [0.399, 6.975, 3.382], [6.484, 4.653, 3.725], [9.611, 5.672, 6.03], [6.015, 2.463, 0.471], [1.536, 1.787, 5.725], [2.41, 9.869, 5.958], [0.231, 6.336, 8.341], [0.625, 4.441, 6.385]], "Si": [[4.229, 7.187, 0.965], [5.666, 0.545, 7.341], [4.901, 1.377, 0.14], [9.114, 4.494, 9.334], [2.9, 6.977, 9.452], [3.154, 1.486, 8.834], [1.566, 10.468, 9.958], [6.969, 6.119, 1.112]], "Ta": [[11.184, 6.544, 6.571], [6.335, 8.664, 6.159], [2.037, 3.293, 6.631], [4.944, 5.174, 7.805], [7.467, 7.384, 9.105], [2.278, 6.467, 3.501], [9.98, 6.771, 2.482], [10.88, 6.996, 10.19]], "Ti": [[7.788, 2.936, 0.636], [10.251, 9.564, 8.099], [0.854, 0.277, 1.743], [7.737, 8.614, 3.364], [3.894, 10.22, 0.796], [2.9, 8.203, 6.431], [9.841, 3.633, 6.337], [4.945, 4.356, 4.691], [5.588, 1.108, 4.236]]}}, "structure_relaxed_by_dft": {"cubic_cell_side_angstrom": 11.068, "positions_angstrom": {"Nb": [[7.729, 5.063, 4.872], [7.289, 10.895, 9.868], [10.767, 3.451, 2.659], [10.85, 0.815, 5.206], [8.446, 0.432, 2.432], [2.502, 10.003, 4.0]], "O": [[10.694, 5.05, 1.653], [4.38, 2.612, 3.967], [2.599, 8.217, 3.75], [5.879, 6.859, 7.909], [10.093, 10.79, 1.788], [0.347, 9.173, 9.152], [6.766, 1.335, 2.914], [7.493, 4.588, 1.2], [0.751, 0.112, 10.912], [5.307, 11.031, 10.706], [4.488, 8.635, 1.54], [9.866, 3.772, 8.104], [4.566, 7.704, 5.827], [7.207, 7.025, 4.959], [6.01, 4.878, 6.021], [3.59, 1.836, 10.126], [1.992, 0.169, 8.631], [8.229, 3.442, 5.709], [0.725, 10.854, 3.834], [8.397, 3.274, 10.141], [10.473, 2.799, 4.408], [6.596, 0.807, 8.392], [4.03, 0.892, 1.473], [9.384, 8.288, 3.579], [1.642, 6.922, 10.268], [5.965, 1.107, 5.731], [5.34, 6.16, 1.638], [7.895, 0.774, 0.355], [1.412, 4.445, 3.392], [11.05, 2.119, 6.676], [8.052, 5.561, 8.628], [2.963, 8.148, 8.263], [4.147, 7.067, 10.54], [9.095, 2.476, 1.947], [6.925, 9.094, 9.888], [4.132, 1.138, 7.573], [8.935, 10.599, 8.952], [9.088, 5.129, 3.493], [7.015, 6.679, 10.768], [3.654, 3.984, 6.277], [10.414, 7.506, 0.834], [2.753, 6.526, 1.755], [7.851, 8.52, 7.395], [0.751, 2.103, 1.923], [4.228, 10.692, 3.917], [3.86, 5.617, 4.093], [7.553, 9.858, 2.279], [2.748, 9.614, 10.52], [5.455, 9.933, 7.055], [3.282, 5.64, 8.521], [7.823, 6.982, 2.147], [1.918, 6.768, 5.729], [9.23, 0.554, 4.183], [2.229, 10.244, 1.957], [10.412, 8.224, 6.489], [2.16, 2.709, 8.155], [9.312, 7.89, 9.219], [5.541, 3.882, 8.707], [10.069, 5.361, 10.221], [10.374, 10.708, 6.567], [6.832, 9.507, 4.785], [0.244, 6.747, 3.782], [6.454, 4.441, 3.644], [9.485, 5.578, 5.999], [5.871, 2.572, 0.33], [1.861, 1.571, 5.225], [2.349, 9.777, 5.908], [0.258, 6.406, 8.153], [0.704, 4.496, 6.111]], "Si": [[4.136, 7.097, 1.094], [5.555, 0.488, 7.171], [4.752, 1.459, 0.134], [9.057, 4.474, 9.285], [3.002, 6.969, 9.394], [3.005, 1.43, 8.687], [1.429, 10.25, 9.771], [6.875, 6.053, 1.169]], "Ta": [[0.047, 6.532, 6.352], [6.324, 8.422, 6.203], [1.914, 3.05, 6.338], [4.878, 5.045, 7.623], [7.398, 7.328, 9.038], [2.153, 6.168, 3.53], [9.904, 6.647, 2.495], [10.846, 7.059, 10.062]], "Ti": [[7.666, 2.879, 0.654], [9.847, 9.432, 7.871], [0.709, 0.278, 1.638], [7.667, 8.443, 3.461], [3.808, 10.152, 0.82], [2.955, 8.16, 6.447], [9.951, 3.635, 6.327], [4.869, 4.238, 4.593], [5.35, 1.104, 4.006]]}}, "run_times": ["melt and quench on the learned potential PET-MAD-S 1.6 (with VASP's single points, to correct its pressure), 6 runs (100 to 103 atoms): 4,475 to 7,613 s each on 4 vCPUs (AMD EPYC, Intel Xeon).", "r²SCAN+rVV10 relaxation in VASP, 6 runs (100 to 103 atoms): 353 to 2,531 s each on 16 vCPUs (AMD EPYC, Intel Xeon).", "r²SCAN response to a field in VASP, 4 runs (100 to 103 atoms): 2,067 to 3,772 s each on 16 vCPUs (AMD EPYC).", "r²SCAN+rVV10 force constants in VASP, 4 runs (100 to 103 atoms): 532 to 883 s each on 16 vCPUs (AMD EPYC).", "r²SCAN+rVV10 elastic constants in VASP, 6 runs (100 to 103 atoms): 902 to 4,324 s each on 16 vCPUs (AMD EPYC, Intel Xeon).", "HSE06 levels in VASP, 4 runs (100 to 103 atoms): 202 to 349 s each on 16 vCPUs (AMD EPYC, Intel Xeon).", "r²SCAN optical spectrum in VASP, 4 runs (100 to 103 atoms): 577 to 1,086 s each on 16 vCPUs (AMD EPYC).", "r²SCAN response to a field in VASP (again, by damped steps, as the Born charges had missed their sum rule) (100 atoms): 3,472 s on 16 vCPUs (Intel Xeon)."]}